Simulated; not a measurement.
{"formula": "Rb4In2S5", "space_group": "P-1", "property": "dielectric response", "method": {"name": "r²SCAN perturbation theory for the field, and r²SCAN+rVV10 finite displacements for the vibrations, at 0 K", "program": "dft", "known_error": "In our tests against measurements, in r²SCAN, electronic permittivities of main-group and closed-shell compounds were typically 4% too high (65 crystals), and static ones under 20 were 4% off (85, mostly measured at room temperature)."}, "notes": ["The indices and the reflectance, at normal incidence, hold well below the gap and above the vibrations, and the polarisability is by Clausius and Mossotti's relation. A single permittivity is a mean over directions, and the single index and the reflectance follow from the mean electronic permittivity. The principal indices are listed lowest first, and the birefringence is their spread.", "Tensors have x along a and y in the plane of a and b, and a Born tensor is that of the atom at its site's listed position, with a row for each direction of the field. An element's sites are numbered in the structure's order.", "The listed frequencies are harmonic, at Γ and transverse, with each degenerate set given once. Stability away from Γ wasn't calculated.", "The remaining notes are on the crystal's structure and ground state.", "The gap in r²SCAN+rVV10 is typically 20 to 30% too narrow, by our tests."], "caution": "Some of these results are doubtful; see the notes after them.", "values": {"static_permittivity": 10.7, "electronic_permittivity": 3.68, "ionic_permittivity": 7.0, "refractive_index": 1.92, "principal_refractive_indices": [1.851, 1.919, 1.983], "birefringence": 0.132, "reflectance_below_the_gap": 0.099, "electronic_polarisability_Å3_per_formula_unit": 38.6, "static_permittivity_tensor": [[15.8, -1.82, -1.97], [-1.82, 7.71, 0.5], [-1.97, 0.5, 8.5]], "electronic_permittivity_tensor": [[3.46, -0.08, -0.03], [-0.08, 3.66, 0.03], [-0.03, 0.03, 3.92]], "born_charges_e": [{"site": "Rb1", "mean": 1.2, "tensor": [[1.36, 0.02, -0.17], [0.03, 1.06, 0.04], [-0.16, -0.03, 1.19]]}, {"site": "Rb2", "mean": 1.22, "tensor": [[1.31, -0.06, -0.07], [-0.01, 1.22, -0.06], [-0.12, 0, 1.12]]}, {"site": "Rb3", "mean": 1.24, "tensor": [[1.22, 0.09, 0.16], [0.04, 1.3, -0.03], [0.17, 0.01, 1.2]]}, {"site": "Rb4", "mean": 1.17, "tensor": [[1.0, 0.04, 0.1], [0.05, 1.32, 0.07], [0.09, 0.03, 1.18]]}, {"site": "In1", "mean": 2.36, "tensor": [[1.48, -0.21, -0.17], [0.16, 2.61, -0.11], [-0.22, -0.29, 2.98]]}, {"site": "In2", "mean": 2.3, "tensor": [[2.0, -0.27, 0.15], [-0.62, 2.01, 0.12], [0.35, 0.35, 2.9]]}, {"site": "S1", "mean": -1.86, "tensor": [[-1.41, 0.17, 0.15], [0.08, -2.05, -0.34], [0.13, -0.43, -2.12]]}, {"site": "S2", "mean": -1.88, "tensor": [[-1.68, 0.21, 0.2], [0.37, -1.94, -0.49], [0.17, -0.43, -2.03]]}, {"site": "S3", "mean": -1.92, "tensor": [[-1.95, 0.06, -0.01], [-0.01, -1.43, 0.21], [0.01, 0.27, -2.37]]}, {"site": "S4", "mean": -1.97, "tensor": [[-1.72, 0.29, -0.29], [0.24, -2.44, 0.43], [-0.34, 0.58, -1.74]]}, {"site": "S5", "mean": -1.86, "tensor": [[-1.59, -0.34, -0.03], [-0.34, -1.66, 0.17], [-0.07, -0.05, -2.32]]}], "infrared_active_frequencies_cm-1": [19, 41, 48, 53, 57, 61, 65, 74, 76, 76, 82, 89, 91, 94, 100, 104, 114, 135, 145, 158, 163, 176, 250, 266, 281, 284, 300, 320, 338, 341], "permittivity_that_each_adds": [3.04, 0.03, 0.25, 0.05, 0.08, 0.06, 0.17, 0.08, 0.18, 0.08, 0.09, 0.19, 0.15, 0.46, 0.02, 0.08, 0.08, 0.23, 0.29, 0.22, 0.22, 0.11, 0.23, 0.17, 0.02, 0.06, 0.1, 0.1, 0.17, 0.01], "other_optical_frequencies_cm-1": [31, 35, 43, 52, 52, 57, 64, 64, 68, 72, 76, 77, 83, 90, 98, 101, 105, 109, 119, 124, 131, 146, 149, 163, 174, 246, 251, 266, 313, 322, 326, 351, 356], "highest_polar_longitudinal_frequency_cm-1": 367}, "structure": {"cell": {"a": 7.529, "b": 9.31, "c": 10.845, "alpha": 73, "beta": 70.46, "gamma": 85.87}, "sites": [["Rb", "2i", 0.0059, 0.2891, 0.4136], ["Rb", "2i", 0.0399, 0.6845, 0.0479], ["Rb", "2i", 0.27, 0.9716, 0.1616], ["Rb", "2i", 0.3813, 0.3204, 0.5887], ["In", "2i", 0.3761, 0.9078, 0.6714], ["In", "2i", 0.4698, 0.5041, 0.159], ["S", "2i", 0.2279, 0.0221, 0.8498], ["S", "2i", 0.2397, 0.6102, 0.3197], ["S", "2i", 0.2847, 0.0196, 0.4588], ["S", "2i", 0.3002, 0.6319, 0.7325], ["S", "2i", 0.3251, 0.3407, 0.0694]], "relaxed_in": "r²SCAN+rVV10", "starting_structure": "a calculated one from the Materials Project"}, "ground_state": {"method": "r²SCAN+rVV10", "program": "dft", "energy_above_hull_meV_per_atom": 1, "magnetic_order": "none"}, "notes_on_the_results": {"notes": ["Of the 7.00 that the ions add to the mean permittivity, 3.04 comes from the vibration at 19 cm⁻¹ (kinetic energy 90% Rb). The polar vibrations' mean frequency, weighted by what each adds and taken over inverse squares, is 28 cm⁻¹.", "The lowest optical vibration's kinetic energy is 90% Rb, and the highest one's 81% S and 19% In.", "The lowest frequency is too near zero to tell whether the crystal would distort, since for such a vibration a real one under 20 cm⁻¹ can't be told from an imaginary one.", "The structure's symmetry forbids piezoelectricity."]}, "run_times": {"this_property": ["r²SCAN+rVV10 finite-difference Γ-point phonons with their ground state (22 atoms, 36 k-points): 23 s on one H100 GPU.", "r²SCAN DFPT permittivity and Born charges with their ground state (22 atoms, 36 k-points, further k-points of its own for the field's response): 5 s on one H100 GPU.", "Together these used 28 s of an H100."]}}